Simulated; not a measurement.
{"formula": "BaZrS3", "space_group": "Pnma", "property": "the electronic and static permittivities, Born charges and optical vibrations at Γ", "method": {"name": "the dielectric response, starting from the crystal as relaxed in PBE0", "program": "our DFT code", "run_in": "PBE0", "by_quantity": ["birefringence: PBE0, of the electrons alone, at long wavelengths; in size", "refractive index: PBE0, of the electrons alone, at long wavelengths"], "in_general": "Perturbation theory gives the electronic permittivity and, except in most magnets, the Born charges. Where it can't take the ground state's functional, another stands in. Harmonic vibrations give the ions' part. Against measurements, r²SCAN's electronic permittivity was typically 5% off (HSE06's 2%), at worst 31% high or 66% low, and the top frequency 3%. Across 120 crystals, r²SCAN's static permittivity was typically 4% off below 20, and 21% above. Our DFT code gives the electrons' response and force constants. A repeat uses VASP. Our own scripts take slopes where runs give only forces or Berry phases, impose symmetry and sum rules, find the modes, and apply Gonze and Lee's formulas.", "caveats": ["Our DFT code calculated the response to a field and the vibrations at Γ by perturbation theory in PBE0, for the relaxed crystal. The force constants come from a coarser k-mesh than usual, and are corrected by the change that r²SCAN shows between the two. The field's k-mesh was a little too coarse. So the response is corrected by two thirds of the change that r²SCAN shows from that mesh to a converged one, since HSE06's electronic permittivity changed by about that share in our tests.", "Those differ slightly, which adds to the error of any difference between the runs, and can by itself fail a check."]}, "caution": "Some of these results are doubtful; see the notes after them.", "values": {"electronic_permittivity": 7.38, "static_permittivity": null, "refractive_index": 2.716, "birefringence": 0.017, "lowest_optical_vibration_at_Γ_in_cm⁻¹": 52, "highest_vibration_at_Γ_without_the_longitudinal_shift_in_cm⁻¹": 427, "highest_vibration_at_Γ_with_the_longitudinal_shift_in_cm⁻¹": 427}, "structure": {"cell": {"a": 7.114, "b": 9.988, "c": 7.005}, "sites": [["Ba", "4c", 0.049, 0.25, 0.4892], ["Zr", "4a", 0, 0, 0], ["S", "4c", 0.4933, 0.25, 0.564], ["S", "8d", 0.2107, 0.5335, 0.7108]], "relaxed_in": "PBE0", "starting_structure": "a calculated one from the Materials Project"}, "notes_on_the_results": {"notes": ["Our DFT code calculated the response to a field and the vibrations at Γ by perturbation theory in PBE0, for the relaxed crystal. The force constants come from a coarser k-mesh than usual, and are corrected by the change that r²SCAN shows between the two. The field's k-mesh was a little too coarse. So the response is corrected by two thirds of the change that r²SCAN shows from that mesh to a converged one, since HSE06's electronic permittivity changed by about that share in our tests. Uncorrected, its mean is 7.26.", "Electronic permittivity ε∞, with the ions held: 7.41 along a, 7.41 along b and 7.32 along c, with a mean of 7.38. Well below the gap and above the vibrations, the mean gives a refractive index of 2.716, and the birefringence is 0.017.", "Born charges in e, as means over directions: Ba +2.68, Zr +7.35, S1 −3.35 (principal values −6.06, −2.13 and −1.87), S2 −3.34 (principal values −5.96, −2.05 and −2.01).", "The static permittivity is too unsure to count as a result. It rests on a soft polar vibration, at about 52 cm⁻¹, which may need a finer k-mesh than this calculation has. As calculated, the static permittivity would be 60.2 along a, 66.7 along b and 68.2 along c, with a mean of 65.1. The polar vibrations' mean frequency, weighted by what each adds and taken over inverse squares, is only roughly 84 cm⁻¹.", "Optical vibrations at Γ, without the longitudinal shift, run from 52 to 427 cm⁻¹, and number 57. The lowest one's kinetic energy is 86% Zr, and the highest one's 100% S. With the field that a long polar wave brings, the polar vibrations reach 402 cm⁻¹ at most, so the highest frequency is still the 427 of one that isn't polar."], "on_the_method": {"caveats": ["The static permittivity is too unsure to count as a result. It rests on a soft polar vibration, at about 52 cm⁻¹, which may need a finer k-mesh than this calculation has."]}}, "run_times": {"this_calculation": ["Our DFT code, PBE0 DFPT Γ-point phonons with their ground state (20 atoms, 8 k-points): 20 min on 16 vCPUs (AMD EPYC).", "Our DFT code, r²SCAN DFPT Γ-point phonons with their ground state, 2 runs (20 atoms): 24 s (8 k-points) and 61 s (72 k-points) on 16 vCPUs (AMD EPYC).", "Our DFT code, PBE0 single point (20 atoms, 3×3×3 k-mesh): 23 s on 16 vCPUs (AMD EPYC).", "Our DFT code, PBE0 DFPT permittivity and Born charges with their ground state (20 atoms, 3×3×3 k-mesh): 22 min on 32 vCPUs (Intel Xeon).", "Our DFT code, r²SCAN DFPT permittivity and Born charges with their ground state (20 atoms, 3×3×3 k-mesh): 2.6 min on 16 vCPUs (Intel Xeon).", "Our DFT code, r²SCAN DFPT permittivity and Born charges with their ground state (20 atoms, 72 k-points, further k-points of its own for the field's response): 66 s on 16 vCPUs (Intel Xeon).", "Together these used 19 vCPU-hours."]}}